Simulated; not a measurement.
{"formula": "La4Ni2In3", "space_group": "P2/m", "property": "electric field gradients and quadrupole couplings", "method": {"name": "r²SCAN", "program": "our DFT code", "known_error": "In our tests on 74 crystals, 83 quadrupole couplings of various elements lay typically 10% from the measured ones, and within 25% four times in five, though small ones can be far off."}, "notes": ["The gradients are for atoms at rest. Vzz is the tensor's principal value of largest size. A coupling is the size of eQVzz/h, for the isotope's tabulated quadrupole moment Q (Stone, IAEA, INDC(NDS)-0833, 2021). A site's number counts its element's sites in the structure's order.", "Spin–orbit coupling is left out, which can move the gradients at and beside In. In our tests it moved some heavy elements' by next to nothing, and Bi's in Bi₂Se₃ by over half.", "The gradient at Ni is less sure than the known error says. In our repeats of gradients over 0.3 × 10²¹ V/m² that passed our other checks, our DFT code's and VASP's sizes differed by over a quarter at 17 of 48 sites of Ni and 12 of 44 of Ir, against 4% of all others."], "caution": "Some of these results are doubtful; see the notes after them.", "structure": {"cell": {"a": 7.681, "b": 3.833, "c": 8.67, "beta": 110.71}, "sites": [["La", "2m", 0.0915, 0, 0.7197], ["La", "2m", 0.395, 0, 0.1895], ["Ni", "2n", 0.3335, 0.5, 0.9285], ["In", "1b", 0, 0.5, 0], ["In", "2n", 0.2963, 0.5, 0.4919]], "relaxed_in": "r²SCAN", "starting_structure": "a guess, made by putting other elements into another crystal's structure, and relaxing or resizing it with learned potentials"}, "values": {"sites": {"La1": {"Vzz_1e21_V_per_m2": 7.21, "asymmetry": 0.08, "isotope": "139La", "quadrupole_coupling_size_MHz": 35.9, "highest_NQR_line_MHz": 7.69}, "La2": {"Vzz_1e21_V_per_m2": -2.48, "asymmetry": 0.64, "isotope": "139La", "quadrupole_coupling_size_MHz": 12.4, "highest_NQR_line_MHz": 2.53}, "Ni": {"Vzz_1e21_V_per_m2": -8.23, "asymmetry": 0.62, "isotope": "61Ni", "quadrupole_coupling_size_MHz": 32.2, "highest_NQR_line_MHz": 17.1}, "In1": {"Vzz_1e21_V_per_m2": -13.6, "asymmetry": 0.2, "Vzz_axis": "towards a neighbouring Ni", "isotope": "115In", "quadrupole_coupling_size_MHz": 254, "highest_NQR_line_MHz": 42.2}, "In2": {"Vzz_1e21_V_per_m2": 6.1, "asymmetry": 0.31, "Vzz_axis": "along b", "isotope": "115In", "quadrupole_coupling_size_MHz": 114, "highest_NQR_line_MHz": 18.8}}}, "ground_state": {"method": "r²SCAN", "program": "our DFT code", "energy_above_hull_meV_per_atom": 16, "magnetic_order": "none"}, "notes_on_the_results": {"notes": ["By Löwdin's projections, In1's p orbital along the axis of Vzz holds 0.87 electrons, and the two across it 0.70 each on average; In2's p orbital along the axis of Vzz holds 0.67 electrons, and the two across it 0.76 each on average. These counts move charge from anions to cations, so they compare only between sites with like neighbours, and to about 0.03 electron. In our tests an imbalance of under 0.2 electron followed the gradient poorly.", "At La1, La2 and Ni, a coarser mesh of k-points may change the gradient by up to a quarter, or by 0.04 × 10²¹ V/m² where it is small."]}, "run_times": {"this_property": ["Our DFT code, r²SCAN single point with electric field gradients, 2 runs (9 atoms): 27 s (792 k-points) and 46 s (1,680 k-points) on 16 vCPUs (AMD EPYC).", "Our DFT code, r²SCAN single point (9 atoms, 378 k-points): 18 s on 16 vCPUs (AMD EPYC).", "Together these used 24 vCPU-minutes."]}}